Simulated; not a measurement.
{"formula": "MgNi3(P2O7)2", "space_group": "P2_1/c", "property": "electric field gradients and quadrupole couplings", "method": {"name": "r²SCAN+U (U = 2.4 eV on Ni)", "program": "our DFT code", "known_error": "In our tests on 74 crystals, none a known magnet or with a U, 83 quadrupole couplings lay typically 10% from the measured ones, but small ones can be far off, and in four salts with nearly degenerate d orbitals Fe's Mössbauer splittings were mostly 1.6 to 3 times too large."}, "notes": ["The gradients are for atoms at rest. Vzz is the tensor's principal value of largest size. A coupling is the size of eQVzz/h, for the isotope's tabulated quadrupole moment Q (Stone, IAEA, INDC(NDS)-0833, 2021). A site's number counts its element's sites in the structure's order.", "The gradients are those of the magnetic state, whose order, uneven filling of the orbitals or slight distortion can give a site a gradient or an asymmetry that the structure's symmetry forbids. Where it makes a site's atoms differ, the largest is given. An NQR line leaves out the hyperfine field of that order, which would split it.", "The remaining notes are on the crystal's structure and ground state.", "In our tests on oxides of divalent Mn or Ni, the gap in r²SCAN with a U was mostly too narrow, by up to 1.8 eV.", "r²SCAN+U can choose the wrong magnetic order, or give one to a crystal that really has none."], "caution": "Some of these results are doubtful; see the notes after them.", "structure": {"cell": {"a": 7.181, "b": 7.33, "c": 9.533, "beta": 113.33}, "sites": [["Mg", "2a", 0, 0, 0], ["Ni", "2b", 0.5, 0, 0], ["Ni", "4e", 0.3191, 0.1295, 0.4798], ["P", "4e", 0.086, 0.0914, 0.6981], ["P", "4e", 0.3655, 0.7029, 0.1855], ["O", "4e", 0.1213, 0.2366, 0.5979], ["O", "4e", 0.1281, 0.5489, 0.8238], ["O", "4e", 0.1597, 0.5989, 0.1565], ["O", "4e", 0.218, 0.1235, 0.8698], ["O", "4e", 0.3026, 0.618, 0.5992], ["O", "4e", 0.4767, 0.5815, 0.1148], ["O", "4e", 0.4717, 0.7123, 0.3587]], "relaxed_in": "r²SCAN+U (U = 2.4 eV on Ni)", "starting_structure": "a calculated one from the Materials Project"}, "values": {"sites": {"Mg": {"Vzz_1e21_V_per_m2": 2.49, "asymmetry": 0.04, "Vzz_axis": "at 89° to its shortest bond (to O)", "isotope": "25Mg", "quadrupole_coupling_size_MHz": 12.0, "highest_NQR_line_MHz": 3.59}, "Ni1": {"Vzz_1e21_V_per_m2": -5.34, "asymmetry": 0.1, "isotope": "61Ni", "quadrupole_coupling_size_MHz": 20.9, "highest_NQR_line_MHz": 10.5}, "Ni2": {"Vzz_1e21_V_per_m2": 3.54, "asymmetry": 0.55, "isotope": "61Ni", "quadrupole_coupling_size_MHz": 13.9, "highest_NQR_line_MHz": 7.28}, "P1": {"Vzz_1e21_V_per_m2": 6.5, "asymmetry": 0.57}, "P2": {"Vzz_1e21_V_per_m2": 5.96, "asymmetry": 0.2}, "O1": {"Vzz_1e21_V_per_m2": 8.72, "asymmetry": 0.88, "isotope": "17O", "quadrupole_coupling_size_MHz": 5.4, "highest_NQR_line_MHz": 1.45}, "O2": {"Vzz_1e21_V_per_m2": 8.49, "asymmetry": 0.44, "isotope": "17O", "quadrupole_coupling_size_MHz": 5.26, "highest_NQR_line_MHz": 1.52}, "O3": {"Vzz_1e21_V_per_m2": 13.6, "asymmetry": 0.32, "isotope": "17O", "quadrupole_coupling_size_MHz": 8.39, "highest_NQR_line_MHz": 2.47}, "O4": {"Vzz_1e21_V_per_m2": 8.33, "asymmetry": 0.34, "isotope": "17O", "quadrupole_coupling_size_MHz": 5.16, "highest_NQR_line_MHz": 1.51}, "O5": {"Vzz_1e21_V_per_m2": 8.75, "asymmetry": 0.91, "isotope": "17O", "quadrupole_coupling_size_MHz": 5.42, "highest_NQR_line_MHz": 1.45}, "O6": {"Vzz_1e21_V_per_m2": -8.83, "asymmetry": 0.99, "isotope": "17O", "quadrupole_coupling_size_MHz": 5.47, "highest_NQR_line_MHz": 1.45}, "O7": {"Vzz_1e21_V_per_m2": 10.3, "asymmetry": 0.77, "isotope": "17O", "quadrupole_coupling_size_MHz": 6.4, "highest_NQR_line_MHz": 1.76}}}, "ground_state": {"method": "r²SCAN+U", "program": "our DFT code", "energy_above_hull_meV_per_atom": 40, "magnetic_order": "antiferromagnetic"}, "notes_on_the_results": {"notes": ["Among the atoms of Mg, Vzz lies along 2 different directions.", "The gradient at Ni1 and Ni2 is less sure than the known error says. In our repeats of gradients over 0.3 × 10²¹ V/m² that passed our other checks, our DFT code's and VASP's sizes differed by over a quarter at 17 of 48 sites of Ni and 12 of 44 of Ir, against 4% of all others.", "Where the asymmetry is near 1, Vzz's sign and axis say little."]}, "run_times": {"this_property": ["Our DFT code, r²SCAN+U single point with electric field gradients (44 atoms, 90 k-points, spin-polarised): 2.2 min on 16 vCPUs (AMD EPYC)."]}}